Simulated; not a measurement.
{"formula": "LaSb2P", "space_group": "Pm", "property": "plasma frequency and Fermi velocity", "method": {"name": "r²SCAN+rVV10", "program": "The DFT code and BoltzTraP2 26.3.1", "known_error": "In our tests on 28 metals, its plasma frequencies missed the measured ones by 13% in the median and were mostly too high, most of all in the magnets Fe and FeSn, at 1.7 and 2.6 times the measured."}, "caution": "Some of these results are doubtful; see the notes after them.", "values": {"plasma_frequency_eV": null, "rms_fermi_velocity_1e5_m_per_s": null, "resistivity_times_mean_free_path_1e-16_ohm_m2": null}, "structure": {"cell": {"a": 4.311, "b": 4.329, "c": 6.275, "beta": 109.99}, "sites": [["La", "1a", 0, 0, 0], ["Sb", "1a", 0.2962, 0, 0.5638], ["Sb", "1b", 0.8275, 0.5, 0.5101], ["P", "1b", 0.5514, 0.5, 0.0885]], "relaxed_in": "r²SCAN+rVV10", "starting_structure": "a calculated one from the Alexandria database"}, "ground_state": {"method": "r²SCAN+rVV10", "program": "dft", "energy_above_hull_meV_per_atom": 61, "magnetic_order": "none"}, "notes_on_the_results": {"notes": ["The sums over the Fermi surface are at 300 K, without spin–orbit coupling. The plasma frequency is Drude's, unscreened. All electrons are taken to have one mean free path λ, which isn't calculated. Correlations that make electrons heavier are left out. The figures below failed a check, so they are only a guide, and aren't given as values.", "The plasma frequency is 0.53 eV along b, 0.40 at 3° from a and 0.15 at 3° from the normal to the ab plane, with a root mean square of 0.39. The root-mean-square velocity is 4.16 × 10⁵ m/s. On their own k-mesh, these sums have 0.009 states per eV and atom at the Fermi level.", "The resistivity times λ is 945 × 10⁻¹⁶ Ω m² along b, 1400 at 6° from a and 6500 at 6° from the normal to the ab plane, with a harmonic mean of 1500. A product of over 999 isn't given as a value, since it is only rough, and the k-mesh's noise can make it far too low.", "With under 0.02 states per eV and atom at the Fermi level the sums are unsure, since the k-meshes may miss or misjudge such small pockets of carriers. The valence and conduction bands overlap by next to nothing, if at all, so the number of carriers depends strongly on the temperature.", "These figures aren't settled: between the two densest k-meshes that were used, the lowest, the middle and the highest plasma frequency differ by 0.05, 0.03 and 0.07 eV, and their root mean square by 9%.", "A plasma frequency under 0.2 eV may be mostly the k-mesh's noise.", "These figures fail our check of the slopes at some points, where the interpolated ones are about 15% too shallow.", "The remaining notes are on the crystal's structure and ground state.", "The ground state's bands, in r²SCAN+rVV10, touch or overlap only slightly, and that functional can close a real gap."]}, "run_times": {"this_property": ["r²SCAN+rVV10 single point with band energies (4 atoms, 192 k-points, bands at 193 k-points): 16 s on 4 vCPUs (AMD EPYC).", "r²SCAN+rVV10 single point with band energies, 11 runs (4 atoms, 192 k-points): from 8 s (bands at 531 k-points) to 32 s (bands at 3,562 k-points) on 16 vCPUs, summing to 3.2 min.", "BoltzTraP2, band interpolation and Boltzmann transport, 3 runs (4 atoms, 3 bands): from 4 s (193 irreducible k-points) to 10 s (1,388 irreducible k-points) on 4 vCPUs (Intel Xeon), summing to 19 s.", "BoltzTraP2, band interpolation and Boltzmann transport, 2 runs (4 atoms, 3 bands): 32 s (3,762 irreducible k-points) and 5.8 min (10,687 irreducible k-points) on 32 vCPUs (AMD EPYC).", "Together these used 4.2 vCPU-hours."]}}